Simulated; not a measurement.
{"formula": "La3MnFeS7", "space_group": "P6_3", "property": "surface energy and band edges", "of": {"face": "(1 0 -1 1)", "terminations": ["half a plane of S, with LaS at 0.37 Å beneath it as cut", "half a plane of S, with S at 0.88 Å beneath it as cut"]}, "method": {"name": "r²SCAN on a slab", "program": "dft"}, "notes": ["The cut leaves half of one plane on each side, and a face that ends in a whole plane can have very different values.", "The slab's two sides differ, so its energy and stress are their means, and any pair of numbers is in the order of the terminations.", "The slab is bare and stoichiometric. A learned potential (PET-OMat) chose its cut.", "The remaining notes are on the crystal's structure and ground state.", "r²SCAN can choose the wrong magnetic order, or give one to a crystal that really has none."], "caution": "Some of these results are doubtful; see the notes after them.", "structure": {"cell": {"a": 10.28, "c": 6}, "sites": [["La", "6c", 0.1396, 0.3755, 0], ["Mn", "2a", 0, 0, 0.2261], ["Fe", "2b", "1/3", "2/3", 0.5844], ["S", "2b", "1/3", "2/3", 0.2129], ["S", "6c", 0.0871, 0.2335, 0.4689], ["S", "6c", 0.1012, 0.5828, 0.7249]], "relaxed_in": "r²SCAN", "starting_structure": "a calculated one from the Materials Project", "slab": {"atoms": 120, "thickness_A": 24.9, "surface_cell": {"a": 10.28, "b": 11.9, "gamma": 64.4}}}, "values": {"mean_surface_energy_J_per_m2": null, "ionisation_energy_eV": null, "electron_affinity_eV": null}, "ground_state": {"method": "r²SCAN", "program": "dft", "energy_above_hull_meV_per_atom": 0, "magnetic_order": "antiferromagnetic"}, "notes_on_the_results": {"notes": ["As cut, the slab has an electric field inside, from a polar cut or from charge that passes between its sides, and it wasn't relaxed. Another termination of this face needn't have one. Such a field tilts a slab's levels, and makes its energy depend on its thickness. So its figures are unreliable, and none is given as a value.", "The cut breaks 12.7 La–S (2.87 to 3.43 Å), 2.7 Mn–S (2.56 to 2.61 Å) and 0.9 Fe–S (2.23 Å) bonds per nm², besides 0.9 Mn–Mn (3.00 Å) contacts, for the two new faces together.", "The remaining notes are on the crystal's structure and ground state.", "Without a U, the gap in r²SCAN of a compound with moments on an open d shell can be several times too narrow."], "on_the_method": {"known_error": "None applies, since it gives no value."}}, "run_times": {"this_property": ["The learned potential PET-OMat, first guess at the structure, which DFT may not use (24 atoms): 11 s on 4 vCPUs (AMD EPYC).", "The learned potential PET-OMat, screening and relaxations of candidate slabs, 6 runs: from 67 s (at most 96 atoms, 1 face) to 5.6 min (at most 96 atoms, 12 faces) on 16 vCPUs, summing to 15 min.", "r²SCAN single point, 13 runs (spin-polarised): from 29 s (48 atoms, 4 k-points, cell with vacuum) to 10 min (120 atoms, 4 k-points, cell with vacuum) on 16 vCPUs, summing to 43 min.", "r²SCAN single point, 3 runs (24 atoms, spin-polarised): from 37 s (16 k-points) to 89 s (24 k-points) on 4 vCPUs (AMD EPYC), summing to 3.5 min.", "r²SCAN single point, 2 runs (120 atoms, 30 k-points, spin-polarised, cell with vacuum): 21 to 31 min each on 32 vCPUs.", "r²SCAN relaxation in a fixed cell, 4 runs (spin-polarised, cell with vacuum): from 75 s (48 atoms, 6 k-points, 6 steps) to 4.7 min (72 atoms, 12 k-points, 6 steps) on 16 vCPUs (AMD EPYC), summing to 10 min.", "r²SCAN single point with band energies, 2 runs (72 atoms, bands at 17 k-points, spin-polarised, cell with vacuum): 4.0 min (8 k-points) and 5.0 min (15 k-points) on 16 vCPUs (AMD EPYC).", "r²SCAN single point with band energies (24 atoms, 16 k-points, bands at 1 k-point, spin-polarised): 43 s on 4 vCPUs (AMD EPYC).", "HSE06 single point with band energies (24 atoms, 16 k-points, bands at 4 k-points, spin-polarised): 2.5 min on 16 vCPUs (AMD EPYC).", "HSE06 single point, 3 runs (48 atoms, spin-polarised, cell with vacuum): from 2.4 min (4 k-points) to 4.9 min (6 k-points) on 16 vCPUs (AMD EPYC), summing to 12 min.", "r²SCAN relaxation in a fixed cell, 2 runs (spin-polarised, cell with vacuum): 1.9 min (48 atoms, 3 k-points, 8 steps) and 3.6 min (72 atoms, 8 k-points, 5 steps) on 16 vCPUs (AMD EPYC).", "r²SCAN single point, 8 runs (spin-polarised): from 23 s (24 atoms, 28 k-points) to 5.1 min (120 atoms, 4 k-points, cell with vacuum) on 16 vCPUs (AMD EPYC), summing to 19 min.", "r²SCAN single point, 2 runs (120 atoms, 25 k-points, spin-polarised, cell with vacuum): 20 to 31 min each on 32 vCPUs (Intel Xeon).", "r²SCAN single point with band energies (72 atoms, 10 k-points, bands at 17 k-points, spin-polarised, cell with vacuum): 5.7 min on 16 vCPUs (AMD EPYC).", "Together these used 88 vCPU-hours.", "These runs were for 8 cuts of its faces together."]}}